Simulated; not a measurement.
{"formula": "CsKFeCl4", "space_group": "P2_1", "property": "band gap", "method": {"name": "HSE06, without phonons or spin–orbit coupling", "program": "dft", "known_error": "In our tests on 44 magnetic insulators of 3d metals, HSE06 missed the measured gap, mostly an edge of absorption, by 0.7 eV on average, and was usually too wide."}, "notes": ["Excitations within a partly filled d shell can absorb light far below this gap.", "Coordinates of k are in the reciprocal axes of the conventional cell.", "The remaining notes are on the crystal's structure and ground state.", "r²SCAN+U+rVV10 can choose the wrong magnetic order, or give one to a crystal that really has none.", "With a U, an order of the d orbitals can distort a crystal far more than it really does."], "caution": "The crystal's structure or ground state is in some doubt; see the notes after the results.", "structure": {"cell": {"a": 6.321, "b": 7.211, "c": 9.426, "beta": 104.04}, "sites": [["Cs", "2a", 0.2449, 0, 0.405], ["K", "2a", 0.3373, 0.4906, 0.0276], ["Fe", "2a", 0.1132, 0.0153, 0.7872], ["Cl", "2a", 0.1689, 0.0491, 0.0389], ["Cl", "2a", 0.239, 0.5008, 0.3473], ["Cl", "2a", 0.2854, 0.7467, 0.7444], ["Cl", "2a", 0.3017, 0.2681, 0.7324]], "relaxed_in": "r²SCAN+U+rVV10 (U = 2.5 eV on Fe)", "starting_structure": "a calculated one from the Alexandria database"}, "values": {"band_gap_eV": 3.63, "gap_type": "indirect, but nearly direct", "valence_top_at": "zone-boundary point k = (0.5, 0.5, 0)", "conduction_bottom_at": "zone-boundary point k = (0, 0.5, 0.5)", "least_direct_gap_eV": 3.65, "least_direct_gap_at": "zone-boundary point k = (0.5, 0.5, −0.5)", "sizes_of_the_largest_moments_within_atomic_spheres_μB": {"Fe": 3.46}}, "ground_state": {"method": "r²SCAN+U+rVV10", "program": "dft", "energy_above_hull_meV_per_atom": 44, "band_gap_eV": 2.91, "magnetic_order": "antiferromagnetic"}, "notes_on_the_results": {"notes": ["The remaining notes are on the crystal's structure and ground state.", "The crystal's relaxation moved far from the starting structure.", "The crystal's relaxation began in space group P2_1/m with 14 atoms in the primitive cell, and didn't keep that symmetry."]}, "run_times": {"this_property": ["HSE06 single point with band energies (14 atoms, 24 k-points, bands at 4 k-points, spin-polarised): 2.0 min on 16 vCPUs (Intel Xeon)."]}}